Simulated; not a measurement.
{"material": "amorphous Hf₈₃Al₁₇ oxide", "nominal_atomic_percent": {"Al": 5.83, "Hf": 28.47, "O": 65.69}, "how_its_cells_were_made": "The learned potential PET-MAD-S 1.6 cooled 6 melts of about 102 atoms (starting temperature 4100 to 4500 K) at 90 to 98 K/ps, with its pressure corrected to DFT's, to 45% of their starting temperature, and then to 300 K in a few ps. VASP, in r²SCAN+rVV10 without spin, then relaxed each glass's atoms and volume at 0 K. Springs kept the hot anions from pairing. So fast a quench leaves more disorder than a real glass has, and the composition may really crystallise or unmix.", "cell": "Number 1 of 6. One cell's values scatter about the glass's.", "atoms_in_the_cell": {"Al": 6, "Hf": 28, "O": 65}, "structure": {"method": "A learned potential's quench, last relaxed in r²SCAN+rVV10 by our DFT code.", "cubic_cell_side_angstrom": 10.497, "positions_angstrom": {"Al": [[4.4, 0.31, 1.01], [7.32, 9.13, 0.44], [4.91, 6.19, 5.82], [1.86, 1.51, 2.89], [7.9, 9.48, 7.05], [2.03, 1.05, 5.95]], "Hf": [[6.04, 3.62, 6.1], [4.5, 0.93, 4.0], [6.58, 8.51, 3.87], [3.33, 3.54, 8.03], [0.88, 4.1, 6.07], [8.74, 4.16, 7.54], [2.32, 4.55, 2.6], [0.84, 8.96, 7.8], [4.58, 9.01, 6.43], [5.87, 1.11, 8.97], [9.17, 7.31, 2.34], [4.66, 3.2, 0.79], [3.53, 8.59, 9.34], [0.01, 9.57, 4.38], [1.43, 5.58, 9.48], [5.49, 6.01, 9.2], [1.7, 6.98, 4.74], [3.5, 8.42, 2.68], [9.53, 1.18, 8.11], [8.77, 6.6, 5.47], [7.37, 1.4, 1.74], [9.27, 3.71, 3.0], [0.8, 2.67, 0.5], [6.08, 5.41, 2.74], [7.65, 1.07, 5.02], [8.92, 7.09, 9.09], [10.48, 9.9, 0.42], [8.01, 4.18, 0.11]], "O": [[4.97, 7.56, 8.06], [4.86, 5.03, 7.22], [0.12, 1.21, 9.74], [1.95, 4.93, 4.59], [8.43, 2.78, 8.98], [2.71, 2.76, 1.39], [8.52, 10.48, 0.75], [4.84, 10.03, 8.34], [0.4, 8.19, 5.91], [9.58, 7.86, 0.38], [9.22, 2.78, 1.03], [3.52, 7.2, 5.59], [4.39, 4.3, 9.62], [8.95, 5.35, 1.66], [2.35, 2.69, 6.49], [2.09, 5.09, 7.5], [5.89, 2.14, 4.79], [1.8, 3.44, 9.36], [7.38, 5.34, 8.81], [1.9, 8.83, 3.97], [1.25, 4.93, 0.9], [7.42, 8.28, 1.98], [9.09, 0.04, 6.1], [0.9, 0.86, 1.54], [2.45, 6.67, 2.79], [6.56, 2.56, 0.07], [3.24, 0.13, 2.45], [6.12, 10.45, 0.4], [7.17, 3.59, 2.43], [7.11, 7.83, 9.77], [6.04, 7.52, 5.61], [4.29, 4.56, 2.24], [10.28, 6.6, 3.95], [6.77, 0.08, 3.35], [4.06, 9.02, 0.78], [8.61, 8.55, 4.43], [3.61, 0.3, 5.81], [0.93, 0.39, 7.17], [1.66, 9.28, 9.81], [0.72, 3.13, 2.74], [5.15, 2.48, 7.62], [3.19, 6.66, 9.79], [6.23, 5.3, 0.63], [7.76, 2.56, 6.44], [6.55, 9.93, 5.92], [4.13, 1.46, 10.15], [7.48, 5.11, 6.21], [7.62, 6.37, 3.72], [8.38, 7.79, 7.18], [5.19, 7.25, 2.82], [3.09, 2.3, 3.92], [7.56, 0.28, 8.24], [5.32, 4.91, 4.65], [4.65, 9.29, 4.15], [9.68, 4.08, 4.85], [10.28, 2.85, 7.2], [9.63, 9.51, 8.79], [10.04, 5.59, 6.78], [0.47, 7.15, 8.68], [9.69, 5.1, 9.47], [5.24, 1.62, 2.07], [2.77, 8.78, 7.45], [10.3, 9.1, 2.44], [1.02, 0.84, 4.44], [8.69, 1.72, 3.43]]}}, "density": {"method": "The volume that VASP's r²SCAN+rVV10 gave after the learned potential's quench.", "known_error": "It was 4% from the measured density (root mean square) in 45 oxide glasses and dense films.", "g_per_cm3": 8.9}, "thermal_conductivity": {"method": "Calculated by the harmonic theory of Allen and Feldman, in r²SCAN+rVV10 without spin, by our plane-wave PAW DFT code. That relaxed the cell's atoms again at its volume, to 0.003 eV/Å, and found its force constants by perturbation theory, at 500 eV and Γ. They were interpolated to 4×4×4 wavevectors, with the long-ranged forces of the Born charges. A mode's diffusivity sums its couplings to the others by the heat flux, and we gave that sum's delta function a Gaussian's standard deviation of 1.2 meV, which is four spacings of the lower half of the modes. The modes have Bose–Einstein statistics, and the structure is frozen at every temperature. Anharmonicity, the long free paths of sound waves, any electrons' heat and a film's interfaces are left out.", "known_error": "It usually reads low, and it failed its check on films. For about 55 bulk oxide glasses at room temperature, it gave a median 0.8 of the measured value, and 0.65 to 1.1 for eight in ten. About a quarter of those were measured as diffusivities, which we multiplied by our own heat capacities. For 19 oxide and nitride films the median was 0.8 too, but that range was 0.5 to 1.6, and it predicted the changes between one laboratory's films no better than assuming none. In–Zn and In–Ga–Zn oxides read 0.45 to 0.75, and no oxide of Hf or Zr could be checked. Other temperatures are nearly unchecked, and the cold values can be much lower still, as Si₃N₄'s was at 100 K.", "at_300_k_w_per_m_k": 0.896, "along_x_y_and_z_at_300_k_w_per_m_k": [0.861, 0.901, 0.926], "by_temperature_w_per_m_k": {"100 K": 0.413, "150 K": 0.586, "200 K": 0.721, "250 K": 0.822, "300 K": 0.896, "400 K": 0.99, "500 K": 1.04, "600 K": 1.07}}, "dielectric_response": {"method": "Perturbation theory in r²SCAN+rVV10 by our DFT code, on a shifted 2×2×2 mesh, with the ions' part from the harmonic modes at Γ. One soft mode can dominate that part in a cell.", "known_error": "These weren't themselves checked against measurements. In 356 oxide cells both constants were a median 2% above those of a method in VASP, whose static constant erred by about 25% against measured oxides. That one was 1.6 to 1.8 times too high for five of nine films with much La or Zr, and only 0.4 to 0.6 of the four highest measured constants, those of Nb₂O₅, SrTa₂O₆, LaLuO₃ and a bismuth borate.", "electronic_dielectric_constant": 4.29, "static_dielectric_constant": 19.4, "mean_born_charges_e": {"Al": 3.03, "Hf": 5.0, "O": -2.43}}, "run_times": ["r²SCAN+rVV10 relaxation, perturbation theory with a field and Allen–Feldman sums in our DFT code (99 atoms): 711 s on 16 vCPUs (AMD EPYC)."]}